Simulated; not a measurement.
{"formula": "Fr2RbBiF6", "space_group": "P2_1/c", "property": "orbital make-up of the electronic states", "method": {"name": "r²SCAN, with Löwdin's projections of the states", "program": "our DFT code", "known_error": "In our tests on 61 crystals, our DFT code and VASP agreed within 0.05 eV on a centre and 1 point on a share nine times in ten, but another choice of orbitals often changes a share by 10 to 60% of itself, and typically moves a centre by 0.1 eV, or by 0.3 for an early metal's d and 0.7 for a metal's p."}, "notes": ["Our DFT code projects the states on free atoms' orbitals, made orthogonal by Löwdin's method, and our own script averages over energy, so counts and shares are approximate.", "A shell's centre is the mean energy of the middle 80% of its filled states, over all its element's atoms, and its marks are the means around their 10% and 90% points. Its count includes its share of the bonds, so a formally empty shell has one too.", "What a shell has below the lowest energy that is counted, as in the 2s bands of N, O and F, is left out, so its count can be short.", "Energies are from the valence-band top, and states are counted down to −12 eV, or −17 for Rb 4p and Bi 6s. A shell may have gaps between its marks, so its centre is a mean and needn't be a level. Weight in a distant band can pull a mark far out, and the centre too.", "The shares of the highest filled and the lowest empty state are means over any states that are degenerate with them. Those within 0.3 eV can differ, since a flatter band nearby can outweigh that state.", "These states are calculated without spin–orbit coupling, which would split Bi 6p and Rb 4p.", "The remaining notes are on the crystal's structure and ground state.", "Nearly all the compounds of Fr from which the hull is built are copies of like elements' compounds, so a missing competing phase is likelier than usual.", "Without spin–orbit coupling, the gap in r²SCAN of a compound of Pb, Bi or Po can be far wider than the real one, as it is in PbTe and Bi₂Te₃.", "With spin–orbit coupling a gap in r²SCAN is usually too narrow, so it needn't be nearer the real one than the gap without."], "caution": "Some of these results are doubtful; see the notes after them.", "values": {"filled_shells": {"Rb 4p": {"electrons_per_atom": 6.0, "centre_eV": -8.36, "lower_mark_eV": -8.5, "upper_mark_eV": -7.8}, "Bi 6s": {"electrons_per_atom": 1.9, "centre_eV": -7.13, "lower_mark_eV": -9.1, "upper_mark_eV": -0.1}, "Bi 6p": {"electrons_per_atom": 1.0, "centre_eV": -3.78, "lower_mark_eV": -4.7, "upper_mark_eV": -3.6}, "F 2p": {"electrons_per_atom": 5.7, "centre_eV": -2.49, "lower_mark_eV": -4.0, "upper_mark_eV": -1.8}}, "shares_within_0.3_eV_of_the_valence_band_top_percent": {"F 2p": 72, "Bi 6s": 24, "the rest": 4}, "shares_within_0.3_eV_of_the_conduction_band_bottom_percent": {"Bi 6p": 40, "F 2p": 11, "Bi 6s": 1, "the rest": 48}, "shares_of_the_highest_filled_state_percent": {"F 2p": 73, "Bi 6s": 23, "the rest": 4}, "shares_of_the_lowest_empty_state_percent": {"Bi 6p": 38, "F 2p": 10, "Bi 6s": 2, "the rest": 50}}, "structure": {"cell": {"a": 7.002, "b": 6.937, "c": 12.016, "beta": 125.23}, "sites": [["Fr", "4e", 0.2558, 0.0194, 0.7506], ["Rb", "2a", 0, 0, 0], ["Bi", "2d", 0.5, 0, 0.5], ["F", "4e", 0.2093, 0.0147, 0.2743], ["F", "4e", 0.2869, 0.7061, 0.0338], ["F", "4e", 0.3361, 0.2489, 0.0374]], "relaxed_in": "r²SCAN", "starting_structure": "a guess, made by putting other elements into another crystal's structure, with its cell estimated from like compounds, by learned potentials and a fit to DFT's volumes"}, "ground_state": {"method": "r²SCAN", "program": "our DFT code", "energy_above_hull_meV_per_atom": 0, "magnetic_order": "none"}, "notes_on_the_results": {"notes": ["The highest energy at which Rb 4p holds most of the states is −8.07 eV, and the next band begins 2.30 eV above that.", "The rest of the states lies in shells that aren't named, such as most elements' outer s, or in no orbital, as between the atoms. At the conduction-band bottom it is so large that the named shells are a poor description. Most metals' empty p shells aren't projected on, so their neighbours' counts and shares take in part of that weight."]}, "run_times": {"this_property": ["Our DFT code, r²SCAN single point with density of states (20 atoms, 48 k-points, 384-point k-mesh for the density of states): 2.0 min on 16 vCPUs (Intel Xeon)."]}}